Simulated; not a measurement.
{"formula": "Nb2VTe2Se4", "space_group": "P3m1", "property": "magnetic ground state among collinear orders", "method": {"name": "r²SCAN+rVV10", "program": "dft", "known_error": "On metals of V to Ni other than oxides and halides in our tests, it told rightly whether a magnet has a net moment or is an antiferromagnet in 82 of 96, made strong magnets' net moments 14% too large on average, and gave moments to 13 of 22 that have no magnetic order. Its competing phases and elements may have used any of our builds. Put on one zero, their energies agreed within 0.13 meV per atom in nine of ten, but about one magnetic run in fifty ended in another state."}, "notes": ["The moments are spins alone, and a site's is that within a sphere whose radius is about 0.4 of its atom's shortest bond.", "A label such as Nb1 counts that element's sites, in the structure's order.", "The values with spin–orbit coupling rest on a further run, with no atom moved and the spins started along c. All the others leave it out.", "Moments that are too large can reverse the polarisation's sign, as they do in iron.", "In our tests, without rVV10, r²SCAN made most magnetic metals' net moments too large, a few by over half. A weak moment can be several times too large, and even a large one may not be real.", "Without a U, r²SCAN+rVV10 can turn an insulating sulfide or selenide with moments into a metal, as r²SCAN did GaV₄S₈ in our tests, though most such metals had no gap in HSE06 either."], "caution": "Some of these results are doubtful; see the notes after them.", "structure": {"cell": {"a": 3.506, "c": 20.572}, "sites": [["Nb", "1a", 0, 0, 0], ["Nb", "1b", "1/3", "2/3", 0.3142], ["V", "1a", 0, 0, 0.6433], ["Te", "1b", "1/3", "2/3", 0.5575], ["Te", "1b", "1/3", "2/3", 0.7291], ["Se", "1a", 0, 0, 0.2338], ["Se", "1a", 0, 0, 0.395], ["Se", "1b", "1/3", "2/3", 0.0805], ["Se", "1b", "1/3", "2/3", 0.9193]], "relaxed_in": "r²SCAN+rVV10", "starting_structure": "a calculated one from the Alexandria database"}, "values": {"magnetic_order": "ferrimagnetic", "kind_of_order_is_decided_in_this_method": false, "net_moment_μB_per_formula_unit": 0.72, "magnetisation_T": 0.038, "site_moments_μB": {"Nb1": 0.55, "Nb2": 0.54, "V": -1.17, "Te1": 0.1, "Te2": 0.1}, "spin_polarisation_at_fermi_level_percent": -44, "with_spin_orbit": {"sizes_of_spin_moments_μB": {"Nb": 0.55, "V": 1.18}, "net_spin_moment_μB_per_formula_unit": 0.73}, "without_it_on_the_same_k_points": {"sizes_of_spin_moments_μB": {"Nb": 0.55, "V": 1.17}, "net_spin_moment_μB_per_formula_unit": 0.75}, "list_of_orders": [{"order": "the ground state's order (spins opposed in none of the Nb1–Nb2 pairs at 6.77 Å, all of the Nb2–V pairs at 7.05 Å and all of the Nb1–V pairs at 7.36 Å)", "energy_meV_per_magnetic_atom": -0.5}, {"order": "spins opposed in none of the Nb1–Nb2 pairs at 6.77 Å, none of the Nb2–V pairs at 7.05 Å and all of the Nb1–V pairs at 7.36 Å", "energy_meV_per_magnetic_atom": -0.5}, {"order": "parallel spins", "energy_meV_per_magnetic_atom": 0}]}, "ground_state": {"method": "r²SCAN+rVV10", "program": "dft", "energy_above_hull_meV_per_atom": 97}, "notes_on_the_results": {"notes": ["By their coarse meshes of k-points, the list's energies can be several meV off.", "The polarisation is averaged over about 0.1 eV, and is negative since it favours the minority spin.", "The magnetic order is undecided, since the lowest states are too close to rank with confidence. One of them has opposed spins and no net moment, and the values are for another. Spins are parallel out to 7.01 Å, and opposed in all of the Nb2–V pairs at 7.07 Å and in all of the Nb1–V pairs at 7.34 Å.", "This is the lowest state found from 18 collinear starts. The list's distances and energies, per Nb or V atom, are from rougher runs with fewer k-points, on the structure relaxed from parallel spins. With the two compared states relaxed and with the full k-points, this state lies 0.6 meV per Nb or V atom below parallel spins. The list leaves out further states, from +0.9 up."]}}